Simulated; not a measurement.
{"what": "The passage of one Pd atom through monolayer InSe with no defect.", "series": ["Metals through monolayer InSe with no defect (the metal changes)", "Pd through openings in monolayer InSe (the opening changes)", "Pd through sheets with no defect (the sheet changes)"], "method": "Plane-wave PAW DFT in our DFT code, with a smooth cutoff about 450 eV, Gaussian smearing of 0.01 eV, a dipole correction and a search for lower electronic states at each minimum and top. Structures, and every value that names no other method, are from r²SCAN+rVV10 on Γ alone, at its own lattice constant. The values of HSE06+rVV10, rev-vdW-DF2, RPBE are single points at those structures, and not their own minima or saddles. HSE06's rVV10 has our DFT code's own fitted damping. RPBE has no dispersion. Each value under energies includes the change that r²SCAN+rVV10 gave on a Γ-centred 3×3 k-mesh. The periodic cell is neutral, with one guest, and the sheet free-standing, with no substrate, metal film or field. Energies are static, with no zero-point or thermal terms, and with collinear spin and no spin–orbit coupling.", "search": "The learned potential PET-MAD-S 1.6 proposed the structures: it dropped the atom on up to ten spots of each face (or of one, where they're alike) and put it at 16 random places in the sheet, all within 2.9 Å of the cell's middle, and relaxed 3 ways through, of which 1 had its minima relaxed in DFT. The minima and tops given here were then relaxed in r²SCAN+rVV10, with every atom free and the cell fixed, the tops by a climbing elastic band. The atom was also dropped on any of the usual sites that those lacked in r²SCAN+rVV10 itself. The path is the lowest over all those hops, which may be joined through copies by symmetry. Hops that looked far lower than the highest weren't climbed. No path was tried on which the atom stays behind in place of one of the sheet's, so a lower route may exist. The landings and the path were chosen on the coarser k-mesh. In choosing the deepest minimum, one more within 0.15 eV of the lowest was also compared on the finer one.", "lab_check": "The barriers are unchecked, as we found no measured one for a metal's passage through a known opening. Against related measurements, mostly on supported sheets or bulk crystals, r²SCAN+rVV10 missed two of our marks. Taking a top under the free atom's energy plus 0.3 eV as passable, it gave 4 of 5 reported outcomes (3 of them inferred with DFT's help), but not the only one that was blocked, Au at bilayer silica. For K on graphene it gave a binding 46% (0.46 eV) stronger, and a height just over 7% lower, than those on graphite, against marks of 25% and 7%. It met our marks on 6 bond lengths in graphene's holes (1.2% off on average; 4 are EXAFS fits of N-doped carbon powders) and on adatoms' sites and magnetism (5 of 6 right, but not Co's site).", "known_errors": "The search can miss a lower path or minimum. A second one, with other random starts and twice the effort, moved 5 of 58 random cases' barriers by over 0.1 eV: one down by 0.4 eV (53%), and four up by 8 to 14%. Another learned potential led DFT to a barrier over 0.1 eV lower in 2 of 27 (by 4 to 5%), and to such a deeper minimum in 1 of 28 (by 7% of its binding). Cells about twice as large moved 10 barriers by 0.05 eV on average (1.5% of their mean, but 45% of the smallest), and their binding energies by up to 7%, though the cases that depend most on the k-mesh weren't among them. In 4 cases VASP, on the same structures, differed by up to 0.02 eV in the barrier (at most 8%) and up to 0.13 eV in the binding energy (29% of that one).", "definitions": "A minimum counts if the guest has pulled none of the sheet's atoms from its place, or else only where no other was found. A landing is the lowest such one that an atom dropped from that side relaxed into, which can lie within the sheet, or at which the proposed paths stopped at over 3.2 Å from the middle on that side, if the way from there has the same top. A barrier is the path's top over that landing, so it leaves out the energy to get away again afterwards. The binding energy is the free atom's and the empty sheet's, less that of the deepest minimum that counts, which needn't lie on the path. A height is over the sheet's middle plane, as that lies about the atom. The solid metal is fcc Pd. An atom is out of its place if it has lost over half of its bonds or, except at a landing, if the guest has taken its site. Such exchanges weren't searched for, and can lie much deeper.", "empty_sheet": {"cell": "In32Se32", "unstrained_lattice_constant_A": 4.007, "faces_are_alike": true, "widest_straight_channel_radius_to_the_nuclei_A": 2.31, "cell_moment_muB": {"r²SCAN+rVV10": 0.0, "HSE06+rVV10": 0.0, "rev-vdW-DF2": 0.0, "RPBE": 0.0}, "highest_filled_and_lowest_empty_level_from_the_upper_vacuum_eV": {"r²SCAN+rVV10": [-6.32, -4.19], "HSE06+rVV10": [-6.59, -4.11]}}, "free_atom_moment_muB": {"r²SCAN+rVV10": 0.0, "HSE06+rVV10": 0.0, "rev-vdW-DF2": 0.0, "RPBE": 0.0}, "outcome": "A trap lies on the path, out of which the atom has to climb about 1.1 eV in r²SCAN+rVV10, more than the barrier from above.", "energies": {"barrier_from_above_eV": {"r²SCAN+rVV10": 0.3, "HSE06+rVV10": 0.29, "rev-vdW-DF2": 0.32, "RPBE": 0.4}, "binding_energy_eV": {"r²SCAN+rVV10": 4.18, "HSE06+rVV10": 3.71, "rev-vdW-DF2": 3.78, "RPBE": 2.9}, "top_over_the_free_atom_eV": {"r²SCAN+rVV10": -2.85, "HSE06+rVV10": -2.4, "rev-vdW-DF2": -2.46, "RPBE": -1.5}, "top_over_the_deepest_minimum_eV": {"r²SCAN+rVV10": 1.33, "HSE06+rVV10": 1.31, "rev-vdW-DF2": 1.31, "RPBE": 1.4}, "deepest_minimum_over_the_solid_metal_eV": {"r²SCAN+rVV10": 0.26}, "top_over_the_solid_metal_eV": {"r²SCAN+rVV10": 1.59}}, "agreement": {"barrier_from_above": "The 4 functionals span 0.11 eV (37% of r²SCAN+rVV10's value), and agree on the sign.", "binding_energy": "The 4 functionals span 1.28 eV (31% of r²SCAN+rVV10's value), and agree on the sign.", "top_over_the_free_atom": "The 4 functionals span 1.35 eV (47% of r²SCAN+rVV10's value), and agree on the sign."}, "landing_from_above": {"height_A": 2.48, "nearest_neighbours_A": {"Se": [2.54, 2.54, 2.54], "In": [2.63, 2.64, 2.64]}, "guest_hirshfeld_moment_muB": 0.0, "guest_bader_charge_e": -0.2, "largest_move_of_a_sheet_atom_A": 0.26, "cell_moment_muB": {"r²SCAN+rVV10": 0.0, "HSE06+rVV10": 0.0, "rev-vdW-DF2": 0.0, "RPBE": 0.0}, "highest_filled_and_lowest_empty_level_from_the_upper_vacuum_eV": {"r²SCAN+rVV10": [-6.05, -4.27], "HSE06+rVV10": [-6.42, -4.19]}}, "deepest_minimum": {"height_A": -0.29, "nearest_neighbours_A": {"In": [2.63, 2.63, 2.63, 2.72, 2.72, 2.72]}, "guest_hirshfeld_moment_muB": 0.0, "guest_bader_charge_e": -0.64, "largest_move_of_a_sheet_atom_A": 0.54, "cell_moment_muB": {"r²SCAN+rVV10": 0.0, "HSE06+rVV10": 0.0, "rev-vdW-DF2": 0.0, "RPBE": 0.0}, "highest_filled_and_lowest_empty_level_from_the_upper_vacuum_eV": {"r²SCAN+rVV10": [-6.1, -4.31], "HSE06+rVV10": [-6.4, -4.22]}}, "top_of_the_path": {"height_A": 1.14, "nearest_neighbours_A": {"In": [2.58, 2.58, 2.58], "Se": [2.79, 2.79, 2.79]}, "guest_hirshfeld_moment_muB": 0.0, "guest_bader_charge_e": -0.25, "largest_move_of_a_sheet_atom_A": 0.26, "cell_moment_muB": {"r²SCAN+rVV10": 0.0, "HSE06+rVV10": 0.0, "rev-vdW-DF2": 0.0, "RPBE": 0.0}, "highest_filled_and_lowest_empty_level_from_the_upper_vacuum_eV": {"r²SCAN+rVV10": [-5.79, -4.2], "HSE06+rVV10": [-6.14, -4.12]}, "energy_of_bending_the_sheet_alone_eV": 0.45}, "path": {"about": "From above to below, in r²SCAN+rVV10, without the finer mesh. Energies count from the landing from above, and the images' include the smearing's entropy.", "steps": [{"minimum_eV": 0.0, "height_A": 2.48, "nearest_neighbours_A": {"Se": [2.54, 2.54, 2.54], "In": [2.63, 2.64, 2.64]}}, {"hop": "climbed", "top_eV": 0.28, "images_height_A": [2.48, 1.86, 1.14, 0.38, -0.0], "images_eV": [0.0, 0.13, 0.28, -0.38, -0.78], "images_cell_moment_muB": [0, 0, 0, 0, 0]}, {"minimum_eV": -0.78, "height_A": -0.0, "nearest_neighbours_A": {"In": [2.68, 2.68, 2.68, 2.69, 2.69, 2.69]}}, {"hop": "a copy of another by symmetry", "top_eV": 0.28, "images_height_A": [0.0, -0.38, -1.14, -1.86, -2.48], "images_eV": [-0.78, -0.38, 0.28, 0.13, 0.0], "images_cell_moment_muB": [0, 0, 0, 0, 0]}, {"minimum_eV": 0.0, "height_A": -2.48, "nearest_neighbours_A": {"Se": [2.54, 2.54, 2.54], "In": [2.63, 2.64, 2.64]}}]}, "structures": {"about": "Cartesian positions in Å, from r²SCAN+rVV10, of the guest and of 24 of the sheet's atoms about its way.", "cell": [[16.03, 0.0, 0.0], [-8.015, 13.882, 0.0], [0.0, 0.0, 19.0]], "empty": ["In 0.00 2.31 1.39", "In 0.00 2.31 -1.39", "Se 2.00 1.16 2.67", "Se 2.00 1.16 -2.67", "Se 0.00 4.63 2.67", "Se 0.00 4.63 -2.67", "In 2.00 -1.16 1.39", "In 2.00 -1.16 -1.39", "Se 4.01 -2.31 2.67", "Se 4.01 -2.31 -2.67", "In 4.01 2.31 1.39", "In 4.01 2.31 -1.39", "Se -4.01 -2.31 2.67", "Se -4.01 -2.31 -2.67", "In -4.01 2.31 1.39", "In -4.01 2.31 -1.39", "Se -2.00 1.16 2.67", "Se -2.00 1.16 -2.67", "In 0.00 -4.63 1.39", "In 0.00 -4.63 -1.39", "In -2.00 -1.16 1.39", "In -2.00 -1.16 -1.39", "Se 0.00 -2.31 2.67", "Se 0.00 -2.31 -2.67"], "landing_from_above": ["Pd 0.00 0.00 2.56", "In 0.00 2.40 1.47", "In 0.00 2.35 -1.32", "Se 2.19 1.26 2.81", "Se 1.97 1.14 -2.61", "Se 0.00 4.69 2.73", "Se 0.00 4.62 -2.67", "In 2.08 -1.20 1.47", "In 2.03 -1.17 -1.32", "Se 4.06 -2.34 2.73", "Se 4.00 -2.31 -2.67", "In 4.05 2.34 1.31", "In 4.02 2.32 -1.46", "Se -4.06 -2.34 2.73", "Se -4.00 -2.31 -2.67", "In -4.05 2.34 1.31", "In -4.02 2.32 -1.46", "Se -2.19 1.26 2.81", "Se -1.97 1.14 -2.61", "In 0.00 -4.68 1.31", "In 0.00 -4.64 -1.46", "In -2.08 -1.20 1.47", "In -2.03 -1.17 -1.32", "Se 0.00 -2.52 2.81", "Se 0.00 -2.28 -2.61"], "deepest_minimum": ["Pd 0.00 -2.31 -0.21", "In 0.00 2.31 1.39", "In 0.00 2.32 -1.38", "Se 2.00 1.14 2.64", "Se 2.01 1.18 -2.67", "Se 0.00 4.63 2.67", "Se 0.00 4.63 -2.68", "In 1.82 -1.26 1.52", "In 1.98 -1.17 -1.52", "Se 3.99 -2.31 2.64", "Se 4.03 -2.32 -2.67", "In 4.01 2.30 1.39", "In 4.03 2.32 -1.39", "Se -3.99 -2.31 2.64", "Se -4.03 -2.32 -2.67", "In -4.01 2.30 1.39", "In -4.03 2.32 -1.39", "Se -2.00 1.14 2.64", "Se -2.01 1.18 -2.67", "In 0.00 -4.41 1.52", "In 0.00 -4.60 -1.52", "In -1.82 -1.26 1.52", "In -1.98 -1.17 -1.52", "Se 0.00 -2.31 3.21", "Se 0.00 -2.31 -3.00"], "top_of_the_path": ["Pd 0.00 0.00 1.16", "In 0.00 2.57 1.43", "In 0.00 2.33 -1.37", "Se 2.04 1.18 2.66", "Se 1.99 1.15 -2.64", "Se 0.00 4.75 2.78", "Se 0.00 4.63 -2.72", "In 2.22 -1.28 1.43", "In 2.02 -1.17 -1.37", "Se 4.11 -2.38 2.77", "Se 4.01 -2.32 -2.72", "In 4.01 2.31 1.38", "In 4.01 2.32 -1.40", "Se -4.11 -2.38 2.78", "Se -4.01 -2.32 -2.72", "In -4.01 2.31 1.38", "In -4.01 2.31 -1.40", "Se -2.04 1.17 2.66", "Se -1.99 1.15 -2.64", "In 0.00 -4.63 1.38", "In 0.00 -4.63 -1.40", "In -2.22 -1.28 1.43", "In -2.02 -1.17 -1.37", "Se 0.00 -2.35 2.66", "Se 0.00 -2.30 -2.64"]}, "run_times": ["relaxation with r²SCAN+rVV10 in our DFT code (4 atoms): 9 s on 8 vCPUs (AMD EPYC).", "starting structures, relaxed by the learned potential PET-MAD-S 1.6 (64 atoms): 29 s on 4 vCPUs (AMD EPYC).", "r²SCAN+rVV10 relaxations in our DFT code, with searches for lower electronic states, 13 runs (64 to 65 atoms): 48 to 389 s each on 16 vCPUs (AMD EPYC, Intel Xeon).", "a search for resting places and paths, by the learned potential PET-MAD-S 1.6 (65 atoms): 194 s on 8 vCPUs (Intel Xeon).", "r²SCAN+rVV10 climbing elastic band in our DFT code, with a search for lower electronic states at its top (65 atoms): 283 s on 16 vCPUs (AMD EPYC).", "single points in our DFT code, with searches for lower electronic states, by r²SCAN+rVV10, rev-vdW-DF2, RPBE, 6 runs (1 to 65 atoms): 143 to 511 s each on 16 vCPUs (AMD EPYC, Intel Xeon, Intel Xeon 6975P-C).", "HSE06+rVV10 single point in our DFT code, started from r²SCAN+rVV10's, with searches for lower electronic states, 5 runs (1 to 65 atoms): 25 to 29 s each on one H200.", "single points in our DFT code, with searches for lower electronic states, by r²SCAN+rVV10 (64 atoms): 56 s on 16 vCPUs (AMD EPYC).", "r²SCAN+rVV10 relaxation of the solid metal in our DFT code (1 atoms): 8 s on 8 vCPUs (AMD EPYC)."]}